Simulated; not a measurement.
{"formula": "YAcGeO5", "space_group": "C2/c", "property": "electric field gradients and quadrupole couplings", "method": {"name": "r²SCAN", "program": "dft", "known_error": "In our tests on 74 crystals, 83 quadrupole couplings of various elements lay typically 10% from the measured ones, and within 25% four times in five, though small ones can be far off."}, "notes": ["The gradients are for atoms at rest. Vzz is the tensor's principal value of largest size. A coupling is the size of eQVzz/h, for the isotope's tabulated quadrupole moment Q (Stone, IAEA, INDC(NDS)-0833, 2021). A site's number counts its element's sites in the structure's order.", "We haven't compared a gradient at Ac with measurement, so the known error doesn't cover it.", "The values leave out spin–orbit coupling.", "The remaining notes are on the crystal's structure and ground state.", "The gap in r²SCAN is typically 20 to 30% too narrow, by our tests."], "caution": "Some of these results are doubtful; see the notes after them.", "values": {"sites": {"Y": {"Vzz_1e21_V_per_m2": -20.3, "asymmetry": 0.04}, "Ac": {"Vzz_1e21_V_per_m2": 54.6, "asymmetry": 0.75}, "Ge": {"Vzz_1e21_V_per_m2": 3.02, "asymmetry": 0.27, "isotope": "73Ge", "quadrupole_coupling_size_MHz": 14.3, "highest_NQR_line_MHz": 2.37}, "O1": {"Vzz_1e21_V_per_m2": -1.92, "asymmetry": 0.86, "Vzz_axis": "along c", "isotope": "17O", "quadrupole_coupling_size_MHz": 1.19, "highest_NQR_line_MHz": 0.322}, "O2": {"Vzz_1e21_V_per_m2": 8.28, "asymmetry": 0.14, "Vzz_axis": "towards a neighbouring Ge", "isotope": "17O", "quadrupole_coupling_size_MHz": 5.13, "highest_NQR_line_MHz": 1.53}, "O3": {"Vzz_1e21_V_per_m2": 8.42, "asymmetry": 0.14, "Vzz_axis": "towards a neighbouring Ge", "isotope": "17O", "quadrupole_coupling_size_MHz": 5.21, "highest_NQR_line_MHz": 1.56}}}, "structure": {"cell": {"a": 7.076, "b": 9.787, "c": 7.548, "beta": 110.38}, "sites": [["Y", "4a", 0, 0, 0], ["Ac", "4e", 0, 0.3346, 0.25], ["Ge", "4e", 0, 0.6797, 0.25], ["O", "4e", 0, 0.0993, 0.25], ["O", "8f", 0.1146, 0.2145, 0.6266], ["O", "8f", 0.1644, 0.4304, 0.9209]], "relaxed_in": "r²SCAN", "starting_structure": "a calculated one from the Alexandria database"}, "ground_state": {"method": "r²SCAN", "program": "dft", "energy_above_hull_meV_per_atom": 39, "magnetic_order": "none"}, "notes_on_the_results": {"notes": ["By Löwdin's projections, O1's p orbital along the axis of Vzz holds 1.66 electrons, and the two across it 1.65 each on average; O2's p orbital along the axis of Vzz holds 1.54 electrons, and the two across it 1.74 each on average; O3's p orbital along the axis of Vzz holds 1.54 electrons, and the two across it 1.74 each on average. These counts move charge from anions to cations, so they compare only between sites with like neighbours, and to about 0.03 electron. In our tests such counts followed large changes of a gradient, but not always those of about 10%.", "Where the asymmetry is near 1, Vzz's sign and axis say little."]}, "run_times": {"this_property": ["r²SCAN single point with electric field gradients (16 atoms, 180 k-points): 9 s on 16 vCPUs (AMD EPYC).", "r²SCAN single point (16 atoms, 180 k-points): 19 s on 16 vCPUs (Intel Xeon).", "Together these used 7.5 vCPU-minutes."]}}